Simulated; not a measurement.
{"formula": "Ba2PtAuN", "space_group": "P4/mmm", "property": "relaxed structure and formation energy", "method": {"name": "r²SCAN+rVV10", "program": "our DFT code"}, "notes": ["A learned potential took the relaxation's first steps, and DFT finished it. No distortion of lower symmetry was looked for, except any that an order of spins or orbitals brings, so the crystal may be unstable against one.", "The values with spin–orbit coupling rest on a further run, with no atom moved. All the others leave it out. In our tests on six compounds, our DFT code and VASP differed by 0.01 eV per atom on average in the coupling's effect on the formation energy.", "The hull is built from a list of measured and predicted phases of these elements, in the same method. Most of those were relaxed by a learned potential and then loosely by DFT, which in a few left the potential's cell as it was.", "In our tests the cohesive energies of 22 transition metals missed by 0.4 eV per atom on average, and a compound carries its elements' errors in proportion.", "The states at the Fermi level are averaged over about 0.1 eV.", "The formation energy is relative to bcc Ba, fcc Pt, fcc Au and N₂ molecules.", "Our list of phases has no other structure of this formula, so none was compared."], "structure": {"cell": {"a": 5.709, "c": 3.825}, "sites": [["Ba", "2e", 0, 0.5, 0.5], ["Pt", "1a", 0, 0, 0], ["Au", "1c", 0.5, 0.5, 0], ["N", "1b", 0, 0, 0.5]], "relaxed_in": "r²SCAN+rVV10", "before_relaxation": {"source": "a calculated one from the Alexandria database", "space_group": "P4/mmm", "cell": {"a": 5.828, "c": 3.873}, "sites": [["Ba", "2e", 0, 0.5, 0.5], ["Pt", "1a", 0, 0, 0], ["Au", "1c", 0.5, 0.5, 0], ["N", "1b", 0, 0, 0.5]]}}, "values": {"formation_energy_eV_per_atom": -0.781, "energy_above_hull_meV_per_atom": 19, "cohesive_energy_eV_per_atom": 4.62, "band_gap_eV": 0.0, "states_at_fermi_level_per_eV_per_atom": 0.39, "unenhanced_sommerfeld_coefficient_mJ_per_K2_per_mol_of_atoms": 0.92, "density_g_per_cm3": 9.07, "volume_Å3_per_atom": 24.93, "magnetic_order": "none", "formation_energy_with_spin_orbit_eV_per_atom": -0.763, "band_gap_with_spin_orbit_eV": 0.0, "states_at_fermi_level_with_spin_orbit_per_eV_per_atom": 0.43, "dimensions_of_bonding": 3, "is_polar": false, "nearest_neighbours_Å": {"Pt–N": 1.91, "Ba–N": 2.85, "Ba–Au": 3.44}, "neighbours": {"Ba": "2 N at 2.85 Å (180° apart), 4 Pt at 3.44 Å and 4 Au at 3.44 Å", "Pt": "2 N at 1.91 Å (180° apart) and 8 Ba at 3.44 Å", "Au": "8 Ba at 3.44 Å", "N": "2 Pt at 1.91 Å (180° apart) and 4 Ba at 2.85 Å [NPt₂Ba₄ octahedron]"}, "shortest_distances_of_other_pairs_Å": {"Ba–Ba": 3.83, "Pt–Pt": 3.83, "Au–Au": 3.83}, "lowest_mixture_of_other_formulas": [{"formula": "BaPt", "space_group": "P6_3/mmc", "share_of_atoms": 0.4, "formation_energy_eV_per_atom": -0.852, "structure_is_from": "the Materials Project"}, {"formula": "BaAu2", "space_group": "P6/mmm", "share_of_atoms": 0.3, "formation_energy_eV_per_atom": -0.771, "structure_is_from": "the Materials Project"}, {"formula": "BaN2", "space_group": "C2/c", "share_of_atoms": 0.3, "formation_energy_eV_per_atom": -0.758, "structure_is_from": "the Materials Project"}], "energy_above_that_mixture_meV_per_atom": 19}, "notes_on_the_results": {"notes": ["No lower state came from starting with parallel spins."], "on_the_method": {"known_error": "On compounds with a large volume per atom in our tests, it missed measured formation enthalpies by 0.06 eV per atom and volumes by 1.7% on average. Its competing phases and elements may have used any of our builds. Put on one zero, their energies agreed within 0.13 meV per atom in nine of ten, but about one magnetic run in fifty ended in another state."}}, "run_times": {"relaxation_and_ground_state": ["The learned potential PET-MAD, first guess at the structure, which DFT may not use (5 atoms): 12 s on 4 vCPUs (AMD EPYC).", "Our DFT code, r²SCAN+rVV10 single point, 5 runs (5 atoms): from 9 s (250 k-points, light settings) to 13 s (250 k-points, spin-polarised, light settings) on 4 vCPUs (AMD EPYC), summing to 54 s.", "Our DFT code, r²SCAN+rVV10 relaxation (5 atoms, 300 k-points, 5 steps): 18 s on 4 vCPUs (AMD EPYC).", "Our DFT code, r²SCAN+rVV10 relaxation (5 atoms, 648 k-points, 4 steps): 8 s on 16 vCPUs (AMD EPYC).", "Our DFT code, r²SCAN+rVV10 single point with band energies (5 atoms, 350 k-points, bands at 165 k-points): 15 s on 4 vCPUs (AMD EPYC).", "Our DFT code, r²SCAN+rVV10 single point with density of states (5 atoms, 200 k-points, 1,600-point k-mesh for the density of states): 12 s on 4 vCPUs (AMD EPYC).", "Our DFT code, r²SCAN+rVV10+SOC single point with density of states (5 atoms, 200 k-points, 1,600-point k-mesh for the density of states): 13 s on 16 vCPUs (AMD EPYC).", "Together these used 13 vCPU-minutes."]}}